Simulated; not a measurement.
{"formula": "BaGeSi3O9", "space_group": "P-6c2", "property": "surface energy and band edges", "of": {"face": "(1 1 -2 0)", "termination": "half a plane of Si2O6, with Si at 0.41 Å beneath it as cut"}, "method": {"name": "r²SCAN on a slab, with HSE06 for the band edges that are marked so", "program": "dft", "known_error": "In our tests on ten faces, ionisation energies were on average 0.4 eV off in HSE06 and 0.8 in r²SCAN, and up to 1.1 and 1.7 too low (MgO), and seven faces' affinities 0.3 and 0.4 eV off on average, and up to 0.9 and 1.2; the surface energy is untested."}, "notes": ["The band edges are the crystal's own, and leave out the face's states in the gap.", "The cut leaves half of one plane on each side, and a face that ends in a whole plane can have very different values.", "The slab is bare and stoichiometric. A learned potential (PET-OMat) chose its cut and starting positions, from which r²SCAN relaxed it, with its middle held. A reconstruction may have been missed.", "The remaining notes are on the crystal's structure and ground state.", "The gap in r²SCAN is typically 20 to 30% too narrow, by our tests."], "caution": "Some of these results are doubtful; see the notes after them.", "structure": {"cell": {"a": 6.599, "c": 9.572}, "sites": [["Ba", "2a", 0, 0, 0], ["Ge", "2c", "1/3", "2/3", 0], ["Si", "6k", 0.4529, 0.039, 0.25], ["O", "6k", 0.4075, 0.2635, 0.25], ["O", "12l", 0.1013, 0.4281, 0.1097]], "relaxed_in": "r²SCAN", "starting_structure": "a calculated one from the Materials Cloud three-dimensional crystals database, as copied in the data set Massive Atomic Diversity", "slab": {"atoms": 168, "thickness_A": 19.8, "surface_cell": {"a": 9.57, "b": 11.43, "gamma": 90.0}}}, "values": {"surface_energy_J_per_m2": 1.72, "ionisation_energy_eV": 8.49, "electron_affinity_eV": 3.65, "ionisation_energy_hse06_eV": 9.36, "electron_affinity_hse06_eV": 3.36, "gap_at_face_eV": 1.65, "filled_surface_states_above_valence_top_eV": 1.81, "empty_surface_states_below_conduction_bottom_eV": 1.38, "tensile_surface_stress_averaged_over_directions_N_per_m": 0.4, "outer_atoms_move_out_from_slab_middle_A": {"O": {"least": 0.0, "greatest": 0.13}, "Si": -0.63}}, "ground_state": {"method": "r²SCAN", "program": "dft", "energy_above_hull_meV_per_atom": 0, "magnetic_order": "none"}, "notes_on_the_results": {"notes": ["Relaxing forms new Si–O bonds of 1.74 Å in place of severed ones.", "It moves Si atoms by up to 1.7 Å, so the values are of a face that has rearranged, and may no longer end as it was cut.", "The face's states suggest that broken Ge–O and Si–O bonds are left dangling, and a face that rebonds can have a far lower energy and other band edges.", "The surface stress isn't converged with thickness: a thinner slab gives 0.6 N/m.", "The cut breaks 3.7 Ba–O (2.76 Å), 3.7 Ge–O (1.87 Å) and 3.7 Si–O (1.64 to 1.65 Å) bonds per nm², besides 7.3 Ba–O (3.36 Å) contacts, for the two new faces together."]}, "run_times": {"this_property": ["The learned potential PET-OMat, first guess at the structure, which DFT may not use (28 atoms): 11 s on 4 vCPUs (AMD EPYC).", "The learned potential PET-OMat, screening and relaxations of candidate slabs, 8 runs: from 13 s (at most 128 atoms) to 11 min (at most 200 atoms, 4 faces) on 16 vCPUs, summing to 50 min.", "r²SCAN single point, 18 runs: from 16 s (28 atoms, 44 k-points) to 20 min (224 atoms, 20 k-points, cell with vacuum) on 16 vCPUs (AMD EPYC), summing to 68 min.", "r²SCAN single point, 4 runs: from 25 s (28 atoms, 56 k-points) to 58 s (56 atoms, 24 k-points) on 4 vCPUs, summing to 2.5 min.", "r²SCAN relaxation in a fixed cell, 3 runs (cell with vacuum): from 94 s (112 atoms, 4 k-points, 9 steps) to 3.7 min (112 atoms, 6 k-points, 14 steps) on 16 vCPUs (AMD EPYC), summing to 8.8 min.", "r²SCAN single point with band energies (168 atoms, 6 k-points, bands at 12 k-points, cell with vacuum): 5.0 min on 16 vCPUs (AMD EPYC).", "r²SCAN single point with band energies, 2 runs (28 atoms, bands at 1 k-point): 17 s (18 k-points) and 21 s (48 k-points) on 4 vCPUs (AMD EPYC).", "HSE06 single point with band energies (28 atoms, 18 k-points, bands at 1 k-point): 31 s on 16 vCPUs (AMD EPYC).", "HSE06 single point (112 atoms, 4 k-points, cell with vacuum): 1.8 h on 32 vCPUs (AMD EPYC).", "Together these used 92 vCPU-hours.", "These runs were for 6 cuts of its faces together."]}}